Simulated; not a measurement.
{"pair": "Mg–Zn", "atomic_numbers": [12, 30], "series": ["Short-range repulsion between Mg and another atom", "Short-range repulsion between Zn and another atom"], "about": "The energy of two neutral atoms as they're pushed together, over that of the separate atoms in the same method. It sets how an ion scatters and slows in plasma etching, sputtering and implantation. Each value is that of the lowest electronic state found with the nuclei at rest. A real collision can be too fast to stay in that state, and can eject electrons, and in a solid the neighbours change the last few eV.", "method": "All-electron calculations in PySCF, spin-unrestricted, with scalar relativity (spin-free X2C), Gaussian nuclei, density fitting and no spin–orbit coupling. The basis is Dyall's uncontracted all-electron triple-zeta one, to which we added even-tempered diffuse functions, and d and f functions in its gaps. It has no counterpoise correction. Of the functionals, r²SCAN is the main one, and only ωB97M-V has a term for dispersion.", "search": "At each distance r²SCAN searched the spins and the numbers of filled σ, π, δ and φ orbitals, in the like double-zeta basis, with real orbitals and the symmetry C2v. It moved one electron at a time, tried the neighbouring distances' configurations and orbitals, and tried opposite spins on the two atoms. The other methods ranked up to twelve of its configurations within 2 eV of its lowest, in that basis. Its own lowest few and each of theirs were then run in the triple-zeta basis, where each method gives its lowest. They all start from r²SCAN's orbitals, so they can miss a state that it puts higher or lacks, as where Hartree–Fock would part the two spins further, or slide into another of the same symmetry. No solution's stability was tested, so one may be a saddle point, and too high. For each free atom, up to eight within 2 eV were run in every method. A d-block atom was also run from every high-spin filling of its s and d orbitals, and of their hybrids. Under about 100 eV, Hartree–Fock then made a like search of its own for the pair, and gives the lower of its two results. MP2 and CCSD(T) weren't run on that search's states.", "correlated_methods": "CCSD(T) is unrestricted MP2 in the triple-zeta basis, plus the difference between CCSD(T) and MP2 in the double-zeta one, without its highest empty orbitals. For the pair it's the lowest over the configurations that are lowest in r²SCAN, ωB97M-V or MP2. A run with an amplitude over 0.6 has broken down, and isn't counted, for the pair or for an atom. CCSD(T) also needs the same Hartree–Fock determinant in both bases. So under 100 eV it isn't given where a jump in the difference between their MP2 correlation energies suggests otherwise, as at about 0.2% of points. MP2 and CCSD(T) correlate the outer 30 of the 42 electrons, and are given only at distances where a gap still lies between those and the rest. In MP2 tests of four heavy pairs that freeze shallow shells, that raised the repulsion by up to 4% at 20 to 110 eV, and by up to 16% at a few eV.", "formulas": "ZBL, Kr–C and Molière aren't calculations of this pair. They're the general screened Coulomb formulas that simulators of sputtering and implantation use, with the last two on Firsov's screening length, as in SDTrimSP's manual (Mutzke et al., report IPP 2019-02).", "numerical_checks": "A sample of 89 pairs was searched again, about twice as widely. Atoms with open d shells are the hardest to search, and there is one such atom in 39 of those pairs, and two in 14. Of the sample's 1845 distances, the second search was over 0.05 eV lower at 5 (at worst by 0.08 eV, for Mg–La at 2.2 Å, or 4% of its energy of 2.11 eV), and the first at 4 (at worst by 0.12 eV, for Br–Zr at 2 Å, or 7.1% of its energy of -1.67 eV). At 24 test geometries of 12 pairs, a much finer grid, exact integrals on the same density, and dropping fewer nearly dependent functions each moved r²SCAN's repulsion by at most 0.004 eV, and at most 0.7%.", "lab_check": "This sort of pair hasn't been checked against measurements, which we have only for pairs of noble gases. Pairs of noble gases missed our check against 26 curves of 14 pairs, which were fitted to the scattering of fast beams between 1954 and 1974, and mostly come from one review (Leonas, Sov. Phys. Usp. 15, 266 (1973)). At the middles of those curves, from 0.4 to 78 eV, r²SCAN's closest approach is off by a mean 5.4% (the mark was 5%, the signed mean is +3.7% and the worst 13%), CCSD(T)'s by 5.4% and the ZBL formula's by 9.7%. In its changes between pairs, of a mean 0.61 Å, r²SCAN is off by 21% (the mark was a third), with the right sign in 219 of the 222 over 0.1 Å.", "free_atoms_in_r²SCAN": {"Mg": {"spin": 0, "highest_filled_level_eV": -4.82}, "Zn": {"spin": 0, "highest_filled_level_eV": -6.22}}, "energies_eV": [{"distance_Å": 0.2, "r²SCAN": 6885.1, "LDA": 6873.3, "PBE0": 6882.7, "ωB97M-V": 6886.3, "Hartree–Fock": 6885.3, "MP2": 6886.7, "CCSD(T)": 6885.4, "ZBL": 6907.6, "Kr–C": 7031.4, "Molière": 6793.9}, {"distance_Å": 0.25, "r²SCAN": 4387.0, "LDA": 4376.9, "PBE0": 4385.5, "ωB97M-V": 4388.7, "Hartree–Fock": 4390.0, "MP2": 4390.8, "CCSD(T)": 4389.7, "ZBL": 4312.8, "Kr–C": 4447.3, "Molière": 4364.4}, {"distance_Å": 0.3, "r²SCAN": 2868.9, "LDA": 2861.2, "PBE0": 2867.7, "ωB97M-V": 2870.5, "Hartree–Fock": 2869.9, "MP2": 2871.5, "CCSD(T)": 2870.4, "ZBL": 2846.3, "Kr–C": 2975.1, "Molière": 2990.6}, {"distance_Å": 0.35, "r²SCAN": 1940.6, "LDA": 1934.2, "PBE0": 1940.0, "ωB97M-V": 1942.2, "Hartree–Fock": 1942.4, "MP2": 1943.0, "CCSD(T)": 1942.2, "ZBL": 1957.0, "Kr–C": 2070.3, "Molière": 2145.3}, {"distance_Å": 0.4, "r²SCAN": 1355.8, "LDA": 1350.0, "PBE0": 1355.6, "ωB97M-V": 1357.4, "Hartree–Fock": 1359.1, "MP2": 1358.3, "CCSD(T)": 1357.9, "ZBL": 1389.4, "Kr–C": 1484.1, "Molière": 1591.0}, {"distance_Å": 0.45, "r²SCAN": 973.1, "LDA": 968.0, "PBE0": 972.8, "ωB97M-V": 974.5, "Hartree–Fock": 975.9, "MP2": 975.3, "CCSD(T)": 974.9, "ZBL": 1012.2, "Kr–C": 1089.2, "Molière": 1209.4}, {"distance_Å": 0.5, "r²SCAN": 716.5, "LDA": 712.0, "PBE0": 716.0, "ωB97M-V": 717.7, "Hartree–Fock": 718.1, "MP2": 718.4, "CCSD(T)": 717.9, "ZBL": 753.3, "Kr–C": 814.9, "Molière": 936.5}, {"distance_Å": 0.6, "r²SCAN": 415.9, "LDA": 412.7, "PBE0": 415.7, "ωB97M-V": 417.1, "Hartree–Fock": 416.9, "MP2": 417.7, "CCSD(T)": 417.1, "ZBL": 438.9, "Kr–C": 478.0, "Molière": 584.1}, {"distance_Å": 0.7, "r²SCAN": 254.2, "LDA": 251.9, "PBE0": 254.4, "ωB97M-V": 255.6, "Hartree–Fock": 255.8, "MP2": 255.6, "CCSD(T)": 255.7, "ZBL": 269.3, "Kr–C": 294.5, "Molière": 377.7}, {"distance_Å": 0.8, "r²SCAN": 153.2, "LDA": 151.3, "PBE0": 153.7, "ωB97M-V": 154.5, "Hartree–Fock": 154.8, "MP2": 154.3, "CCSD(T)": 154.4, "ZBL": 171.7, "Kr–C": 188.5, "Molière": 250.1}, {"distance_Å": 0.9, "r²SCAN": 92.96, "LDA": 91.64, "PBE0": 93.43, "ωB97M-V": 94.11, "Hartree–Fock": 94.11, "MP2": 93.84, "CCSD(T)": 93.77, "ZBL": 112.8, "Kr–C": 124.3, "Molière": 168.5}, {"distance_Å": 1.0, "r²SCAN": 58.26, "LDA": 57.37, "PBE0": 58.75, "ωB97M-V": 59.33, "Hartree–Fock": 59.12, "MP2": 59.01, "CCSD(T)": 58.95, "ZBL": 75.84, "Kr–C": 83.85, "Molière": 115.0}, {"distance_Å": 1.1, "r²SCAN": 38.09, "LDA": 37.44, "PBE0": 38.57, "ωB97M-V": 39.07, "Hartree–Fock": 38.84, "MP2": 38.59, "CCSD(T)": 38.69, "ZBL": 52.03, "Kr–C": 57.65, "Molière": 79.36}, {"distance_Å": 1.2, "r²SCAN": 25.81, "LDA": 25.35, "PBE0": 26.3, "ωB97M-V": 26.75, "Hartree–Fock": 26.61, "MP2": 26.31, "CCSD(T)": 26.44, "ZBL": 36.31, "Kr–C": 40.21, "Molière": 55.2}, {"distance_Å": 1.3, "r²SCAN": 18.1, "LDA": 17.78, "PBE0": 18.58, "ωB97M-V": 19.0, "Hartree–Fock": 18.93, "MP2": 18.6, "CCSD(T)": 18.76, "ZBL": 25.73, "Kr–C": 28.38, "Molière": 38.67}, {"distance_Å": 1.4, "r²SCAN": 13.03, "LDA": 12.8, "PBE0": 13.5, "ωB97M-V": 13.9, "Hartree–Fock": 13.89, "MP2": 13.52, "CCSD(T)": 13.71, "ZBL": 18.49, "Kr–C": 20.22, "Molière": 27.25}, {"distance_Å": 1.5, "r²SCAN": 9.546, "LDA": 9.384, "PBE0": 9.999, "ωB97M-V": 10.39, "Hartree–Fock": 10.41, "MP2": 10.02, "CCSD(T)": 10.25, "ZBL": 13.45, "Kr–C": 14.52, "Molière": 19.3}, {"distance_Å": 1.6, "r²SCAN": 7.086, "LDA": 6.866, "PBE0": 7.517, "ωB97M-V": 7.833, "Hartree–Fock": 7.936, "MP2": 7.556, "CCSD(T)": 7.704, "ZBL": 9.907, "Kr–C": 10.49, "Molière": 13.73}, {"distance_Å": 1.8, "r²SCAN": 4.017, "LDA": 3.555, "PBE0": 4.237, "ωB97M-V": 4.39, "Hartree–Fock": 4.779, "MP2": 4.184, "CCSD(T)": 4.308, "ZBL": 5.548, "Kr–C": 5.558, "Molière": 7.031}, {"distance_Å": 2.0, "r²SCAN": 2.107, "LDA": 1.733, "PBE0": 2.29, "ωB97M-V": 2.446, "Hartree–Fock": 3.05, "MP2": 2.275, "CCSD(T)": 2.39, "ZBL": 3.226, "Kr–C": 2.991, "Molière": 3.645}, {"distance_Å": 2.2, "r²SCAN": 1.037, "LDA": 0.742, "PBE0": 1.187, "ωB97M-V": 1.343, "Hartree–Fock": 1.833, "MP2": 1.209, "CCSD(T)": 1.306, "ZBL": 1.936, "Kr–C": 1.628, "Molière": 1.908}, {"distance_Å": 2.4, "r²SCAN": 0.453, "LDA": 0.217, "PBE0": 0.571, "ωB97M-V": 0.72, "Hartree–Fock": 1.113, "MP2": 0.623, "CCSD(T)": 0.703, "ZBL": 1.193, "Kr–C": 0.894, "Molière": 1.008}, {"distance_Å": 2.6, "r²SCAN": 0.146, "LDA": -0.046, "PBE0": 0.235, "ωB97M-V": 0.371, "Hartree–Fock": 0.703, "MP2": 0.304, "CCSD(T)": 0.372, "ZBL": 0.751, "Kr–C": 0.495, "Molière": 0.536}, {"distance_Å": 2.8, "r²SCAN": -0.005, "LDA": -0.165, "PBE0": 0.059, "ωB97M-V": 0.176, "Hartree–Fock": 0.467, "MP2": 0.133, "CCSD(T)": 0.193, "ZBL": 0.481, "Kr–C": 0.276, "Molière": 0.287}, {"distance_Å": 3.0, "r²SCAN": -0.069, "LDA": -0.206, "PBE0": -0.027, "ωB97M-V": 0.069, "Hartree–Fock": 0.329, "MP2": 0.042, "CCSD(T)": 0.096, "ZBL": 0.312, "Kr–C": 0.154, "Molière": 0.154}], "closest_approach": {"about": "The turning point of a head-on collision with that energy in the centre-of-mass frame, by interpolating each method's energies.", "values": [{"energy_eV": 1, "distance_Å": {"r²SCAN": 2.21, "LDA": 2.134, "PBE0": 2.249, "ωB97M-V": 2.296, "Hartree–Fock": 2.445, "MP2": 2.259, "CCSD(T)": 2.287, "ZBL": 2.475, "Kr–C": 2.363, "Molière": 2.402}, "formulas'_errors_in_%_of_r²SCAN's_distance": {"ZBL": 12.0, "Kr–C": 6.9, "Molière": 8.7}, "of_the_methods_but_Hartree–Fock": {"spread_in_%_of_r²SCAN's_distance": 7.3, "against_ZBL": "all stop the atoms closer together"}}, {"energy_eV": 3, "distance_Å": {"r²SCAN": 1.893, "LDA": 1.849, "PBE0": 1.914, "ωB97M-V": 1.931, "Hartree–Fock": 2.007, "MP2": 1.91, "CCSD(T)": 1.923, "ZBL": 2.028, "Kr–C": 1.999, "Molière": 2.06}, "formulas'_errors_in_%_of_r²SCAN's_distance": {"ZBL": 7.1, "Kr–C": 5.6, "Molière": 8.8}, "of_the_methods_but_Hartree–Fock": {"spread_in_%_of_r²SCAN's_distance": 4.3, "against_ZBL": "all stop the atoms closer together"}}, {"energy_eV": 10, "distance_Å": {"r²SCAN": 1.485, "LDA": 1.479, "PBE0": 1.5, "ωB97M-V": 1.514, "Hartree–Fock": 1.515, "MP2": 1.501, "CCSD(T)": 1.509, "ZBL": 1.597, "Kr–C": 1.615, "Molière": 1.694}, "formulas'_errors_in_%_of_r²SCAN's_distance": {"ZBL": 7.6, "Kr–C": 8.8, "Molière": 14.1}, "of_the_methods_but_Hartree–Fock": {"spread_in_%_of_r²SCAN's_distance": 2.3, "against_ZBL": "all stop the atoms closer together"}}, {"energy_eV": 30, "distance_Å": {"r²SCAN": 1.16, "LDA": 1.156, "PBE0": 1.165, "ωB97M-V": 1.169, "Hartree–Fock": 1.167, "MP2": 1.165, "CCSD(T)": 1.166, "ZBL": 1.255, "Kr–C": 1.284, "Molière": 1.372}, "formulas'_errors_in_%_of_r²SCAN's_distance": {"ZBL": 8.2, "Kr–C": 10.7, "Molière": 18.3}, "of_the_methods_but_Hartree–Fock": {"spread_in_%_of_r²SCAN's_distance": 1.1, "against_ZBL": "all stop the atoms closer together"}}, {"energy_eV": 100, "distance_Å": {"r²SCAN": 0.885, "LDA": 0.882, "PBE0": 0.886, "ωB97M-V": 0.887, "Hartree–Fock": 0.887, "MP2": 0.887, "CCSD(T)": 0.887, "ZBL": 0.93, "Kr–C": 0.955, "Molière": 1.037}, "formulas'_errors_in_%_of_r²SCAN's_distance": {"ZBL": 5.1, "Kr–C": 7.9, "Molière": 17.2}, "of_the_methods_but_Hartree–Fock": {"spread_in_%_of_r²SCAN's_distance": 0.6, "against_ZBL": "all stop the atoms closer together"}}, {"energy_eV": 300, "distance_Å": {"r²SCAN": 0.666, "LDA": 0.664, "PBE0": 0.666, "ωB97M-V": 0.667, "Hartree–Fock": 0.667, "MP2": 0.667, "CCSD(T)": 0.667, "ZBL": 0.677, "Kr–C": 0.696, "Molière": 0.755}, "formulas'_errors_in_%_of_r²SCAN's_distance": {"ZBL": 1.6, "Kr–C": 4.5, "Molière": 13.4}, "of_the_methods_but_Hartree–Fock": {"spread_in_%_of_r²SCAN's_distance": 0.4, "against_ZBL": "all stop the atoms closer together"}}, {"energy_eV": 1000, "distance_Å": {"r²SCAN": 0.4457, "LDA": 0.4449, "PBE0": 0.4457, "ωB97M-V": 0.446, "Hartree–Fock": 0.4462, "MP2": 0.4461, "CCSD(T)": 0.446, "ZBL": 0.452, "Kr–C": 0.4644, "Molière": 0.4869}, "formulas'_errors_in_%_of_r²SCAN's_distance": {"ZBL": 1.4, "Kr–C": 4.2, "Molière": 9.2}, "of_the_methods_but_Hartree–Fock": {"spread_in_%_of_r²SCAN's_distance": 0.3, "against_ZBL": "all stop the atoms closer together"}}, {"energy_eV": 3000, "distance_Å": {"r²SCAN": 0.2945, "LDA": 0.2942, "PBE0": 0.2945, "ωB97M-V": 0.2946, "Hartree–Fock": 0.2946, "MP2": 0.2946, "CCSD(T)": 0.2946, "ZBL": 0.2934, "Kr–C": 0.2989, "Molière": 0.2996}, "formulas'_errors_in_%_of_r²SCAN's_distance": {"ZBL": -0.4, "Kr–C": 1.5, "Molière": 1.7}, "of_the_methods_but_Hartree–Fock": {"spread_in_%_of_r²SCAN's_distance": 0.1, "against_ZBL": "all stop the atoms farther apart"}}]}, "momentum_transfer_cross_section": {"about": "The classical scattering integral of 1 − cos θ over the impact area, at that energy in the centre-of-mass frame, by our own quadrature. A calculated curve counts only where it's positive, so the pair's attraction is left out. The nuclear stopping is the energy that the moving atom loses to one at rest, integrated over the impact area, and so is that area times half its loss in a head-on collision. It's for the elements' mean masses, and leaves out electronic stopping.", "values": [{"energy_eV": 100, "area_Å²": {"r²SCAN": 2.89, "LDA": 2.87, "PBE0": 2.9, "ωB97M-V": 2.91, "Hartree–Fock": 2.9, "MP2": 2.9, "CCSD(T)": 2.9, "ZBL": 3.28, "Kr–C": 3.47, "Molière": 4.05}, "formulas'_errors_in_%_of_r²SCAN's_area": {"ZBL": 13.7, "Kr–C": 20.0, "Molière": 40.4}, "nuclear_stopping": {"Mg on Zn": {"energy_in_the_laboratory_eV": 137, "eV_Å²": {"r²SCAN": 156.0, "ZBL": 178.0}}, "Zn on Mg": {"energy_in_the_laboratory_eV": 369, "eV_Å²": {"r²SCAN": 421.0, "ZBL": 479.0}}}}, {"energy_eV": 300, "area_Å²": {"r²SCAN": 1.71, "LDA": 1.7, "PBE0": 1.71, "ωB97M-V": 1.71, "Hartree–Fock": 1.71, "MP2": 1.71, "CCSD(T)": 1.71, "ZBL": 1.81, "Kr–C": 1.91, "Molière": 2.27}, "formulas'_errors_in_%_of_r²SCAN's_area": {"ZBL": 5.8, "Kr–C": 11.8, "Molière": 32.7}, "nuclear_stopping": {"Mg on Zn": {"energy_in_the_laboratory_eV": 412, "eV_Å²": {"r²SCAN": 278.0, "ZBL": 294.0}}, "Zn on Mg": {"energy_in_the_laboratory_eV": 1107, "eV_Å²": {"r²SCAN": 748.0, "ZBL": 791.0}}}}, {"energy_eV": 1000, "area_Å²": {"r²SCAN": 0.821, "LDA": 0.818, "PBE0": 0.821, "ωB97M-V": 0.822, "Hartree–Fock": 0.822, "MP2": 0.823, "CCSD(T)": 0.822, "ZBL": 0.847, "Kr–C": 0.896, "Molière": 1.02}, "formulas'_errors_in_%_of_r²SCAN's_area": {"ZBL": 3.2, "Kr–C": 9.1, "Molière": 24.6}, "nuclear_stopping": {"Mg on Zn": {"energy_in_the_laboratory_eV": 1372, "eV_Å²": {"r²SCAN": 445.0, "ZBL": 459.0}}, "Zn on Mg": {"energy_in_the_laboratory_eV": 3690, "eV_Å²": {"r²SCAN": 1200.0, "ZBL": 1240.0}}}}, {"energy_eV": 3000, "area_Å²": {"r²SCAN": 0.376, "LDA": 0.375, "PBE0": 0.376, "ωB97M-V": 0.377, "Hartree–Fock": 0.377, "MP2": 0.377, "CCSD(T)": 0.377, "ZBL": 0.38, "Kr–C": 0.398, "Molière": 0.419}, "formulas'_errors_in_%_of_r²SCAN's_area": {"ZBL": 0.9, "Kr–C": 5.8, "Molière": 11.4}, "nuclear_stopping": {"Mg on Zn": {"energy_in_the_laboratory_eV": 4115, "eV_Å²": {"r²SCAN": 612.0, "ZBL": 617.0}}, "Zn on Mg": {"energy_in_the_laboratory_eV": 11070, "eV_Å²": {"r²SCAN": 1650.0, "ZBL": 1660.0}}}}]}, "electronic_states": {"about": "In r²SCAN. The screening is the energy as a share of the bare nuclei's repulsion. The spin is the excess of electrons with one spin over those with the other, or 2S. Where S² is well over S(S + 1), the determinant mixes several spin states, and its spin needn't be the true ground state's. Other methods' spins are given where their lowest configuration's differs. A dipole is positive if the second atom's end is. The next configuration's energy is over the lowest's, and is given only where one that was run lies within 1 eV. It has to differ in its numbers of σ, π, δ or φ electrons, or of doubly filled orbitals.", "values": [{"distance_Å": 0.2, "screening": 0.266, "electrons": "18 σ, 20 π, 4 δ", "spin": 0, "S²": 0.0, "highest_filled_level_eV": -4.23, "dipole_D": -5.89, "starts_tried": 7}, {"distance_Å": 0.25, "screening": 0.212, "electrons": "20 σ, 18 π, 4 δ", "spin": 2, "S²": 2.01, "highest_filled_level_eV": -3.29, "dipole_D": -3.96, "starts_tried": 14}, {"distance_Å": 0.3, "screening": 0.166, "electrons": "20 σ, 18 π, 4 δ", "spin": 2, "S²": 2.01, "highest_filled_level_eV": -3.23, "dipole_D": -3.47, "starts_tried": 15}, {"distance_Å": 0.35, "screening": 0.131, "electrons": "20 σ, 18 π, 4 δ", "spin": 2, "S²": 2.01, "highest_filled_level_eV": -3.43, "dipole_D": -2.44, "starts_tried": 12}, {"distance_Å": 0.4, "screening": 0.105, "electrons": "20 σ, 18 π, 4 δ", "spin": 2, "S²": 2.01, "highest_filled_level_eV": -4.15, "dipole_D": -0.17, "starts_tried": 11}, {"distance_Å": 0.45, "screening": 0.0845, "electrons": "20 σ, 18 π, 4 δ", "spin": 2, "S²": 2.01, "highest_filled_level_eV": -5.47, "dipole_D": 1.06, "starts_tried": 11}, {"distance_Å": 0.5, "screening": 0.0691, "electrons": "19 σ, 19 π, 4 δ", "spin": 2, "S²": 2.01, "highest_filled_level_eV": -4.63, "dipole_D": 1.08, "next_configuration_eV": 0.21, "starts_tried": 11}, {"distance_Å": 0.6, "screening": 0.0481, "electrons": "19 σ, 19 π, 4 δ", "spin": 2, "S²": 2.01, "highest_filled_level_eV": -5.19, "dipole_D": 1.66, "next_configuration_eV": 0.43, "starts_tried": 14}, {"distance_Å": 0.7, "screening": 0.0343, "electrons": "20 σ, 18 π, 4 δ", "spin": 4, "S²": 6.0, "highest_filled_level_eV": -5.3, "dipole_D": 0.23, "next_configuration_eV": 0.94, "starts_tried": 16}, {"distance_Å": 0.8, "screening": 0.0236, "electrons": "20 σ, 18 π, 4 δ", "spin": 2, "S²": 2.38, "highest_filled_level_eV": -5.39, "dipole_D": -1.09, "spin_in_other_methods": {"Hartree–Fock": 4}, "next_configuration_eV": 0.6, "starts_tried": 16}, {"distance_Å": 0.9, "screening": 0.0161, "electrons": "20 σ, 18 π, 4 δ", "spin": 2, "S²": 2.09, "highest_filled_level_eV": -4.83, "dipole_D": -1.82, "next_configuration_eV": 0.62, "starts_tried": 14}, {"distance_Å": 1.0, "screening": 0.0112, "electrons": "20 σ, 18 π, 4 δ", "spin": 2, "S²": 2.04, "highest_filled_level_eV": -4.5, "dipole_D": -2.01, "next_configuration_eV": 0.26, "starts_tried": 12}, {"distance_Å": 1.1, "screening": 0.00808, "electrons": "21 σ, 17 π, 4 δ", "spin": 2, "S²": 2.01, "highest_filled_level_eV": -4.44, "dipole_D": -0.42, "next_configuration_eV": 0.01, "starts_tried": 13}, {"distance_Å": 1.2, "screening": 0.00597, "electrons": "21 σ, 17 π, 4 δ", "spin": 2, "S²": 2.01, "highest_filled_level_eV": -4.33, "dipole_D": -0.41, "next_configuration_eV": 0.24, "starts_tried": 12}, {"distance_Å": 1.3, "screening": 0.00454, "electrons": "21 σ, 17 π, 4 δ", "spin": 2, "S²": 2.01, "highest_filled_level_eV": -4.15, "dipole_D": -0.42, "next_configuration_eV": 0.45, "starts_tried": 13}, {"distance_Å": 1.4, "screening": 0.00352, "electrons": "21 σ, 17 π, 4 δ", "spin": 2, "S²": 2.01, "highest_filled_level_eV": -3.99, "dipole_D": -0.44, "next_configuration_eV": 0.64, "starts_tried": 13}, {"distance_Å": 1.5, "screening": 0.00276, "electrons": "21 σ, 17 π, 4 δ", "spin": 2, "S²": 2.01, "highest_filled_level_eV": -3.85, "dipole_D": -0.47, "next_configuration_eV": 0.52, "starts_tried": 12}, {"distance_Å": 1.6, "screening": 0.00219, "electrons": "21 σ, 17 π, 4 δ", "spin": 2, "S²": 2.01, "highest_filled_level_eV": -3.71, "dipole_D": -0.51, "spin_in_other_methods": {"LDA": 0, "ωB97M-V": 0, "CCSD(T)": 0}, "next_configuration_eV": 0.34, "starts_tried": 12}, {"distance_Å": 1.8, "screening": 0.00139, "electrons": "22 σ, 16 π, 4 δ", "spin": 0, "S²": 0.0, "highest_filled_level_eV": -3.84, "dipole_D": 0.53, "spin_in_other_methods": {"Hartree–Fock": 2}, "next_configuration_eV": 0.02, "starts_tried": 11}, {"distance_Å": 2.0, "screening": 0.000813, "electrons": "22 σ, 16 π, 4 δ", "spin": 0, "S²": 0.0, "highest_filled_level_eV": -3.91, "dipole_D": 0.39, "spin_in_other_methods": {"Hartree–Fock": 2}, "next_configuration_eV": 0.37, "starts_tried": 11}, {"distance_Å": 2.2, "screening": 0.00044, "electrons": "22 σ, 16 π, 4 δ", "spin": 0, "S²": 0.0, "highest_filled_level_eV": -4.01, "dipole_D": 0.26, "next_configuration_eV": 0.69, "starts_tried": 8}, {"distance_Å": 2.4, "screening": 0.00021, "electrons": "22 σ, 16 π, 4 δ", "spin": 0, "S²": 0.0, "highest_filled_level_eV": -4.12, "dipole_D": 0.15, "next_configuration_eV": 0.99, "starts_tried": 8}, {"distance_Å": 2.6, "screening": 7.32e-05, "electrons": "22 σ, 16 π, 4 δ", "spin": 0, "S²": 0.0, "highest_filled_level_eV": -4.23, "dipole_D": 0.05, "starts_tried": 8}, {"distance_Å": 2.8, "screening": -2.45e-06, "electrons": "22 σ, 16 π, 4 δ", "spin": 0, "S²": 0.0, "highest_filled_level_eV": -4.34, "dipole_D": -0.03, "starts_tried": 8}, {"distance_Å": 3.0, "screening": -3.99e-05, "electrons": "22 σ, 16 π, 4 δ", "spin": 0, "S²": 0.0, "highest_filled_level_eV": -4.45, "dipole_D": -0.09, "starts_tried": 7}]}, "convergence_with_the_basis": [{"distance_Å": 0.3, "r²SCAN_eV": {"double_zeta": 2913.6, "triple_zeta": 2868.9, "quadruple_zeta": 2866.1}, "triple_over_quadruple_in_%": 0.1}, {"distance_Å": 0.7, "r²SCAN_eV": {"double_zeta": 256.3, "triple_zeta": 254.2, "quadruple_zeta": 254.1}, "triple_over_quadruple_in_%": 0.0}, {"distance_Å": 1.2, "r²SCAN_eV": {"double_zeta": 26.03, "triple_zeta": 25.81, "quadruple_zeta": 25.79}, "triple_over_quadruple_in_%": 0.1}, {"distance_Å": 1.8, "r²SCAN_eV": {"double_zeta": 4.047, "triple_zeta": 4.017, "quadruple_zeta": 4.011}, "triple_over_quadruple_in_%": 0.2}], "against_VASP": {"about": "How close VASP's PAW files can come. These are other runs than those above: r²SCAN without spin and with Fermi smearing of 0.3 eV, for the pair and its atoms, so that both codes treat spin and occupations alike. The values are free energies. VASP had its PBE-made files, a cubic box of 11 Å and the stated cutoff. Its error is against PySCF with all electrons, and includes those of its frozen cores, its overlapping spheres, its cutoff and its box, and that of PySCF's basis. The box's reached 3.5% in tests with Cs, at 3 eV. VASP's error is given as a percentage only where the all-electron repulsion is over 3 eV. A null is a run that didn't converge or finish, as VASP's may not where its spheres overlap far.", "values": [{"distance_Å": 0.8, "all_electrons_eV": 153.6, "VASP_eV": {"Mg and Zn at 400 eV": 59.0, "Mg_pv and Zn at 500 eV": 178.0, "Mg_sv_GW and Zn_sv_GW at 900 eV": 182.9}, "error_in_%": {"Mg and Zn at 400 eV": -61.6, "Mg_pv and Zn at 500 eV": 15.8, "Mg_sv_GW and Zn_sv_GW at 900 eV": 19.1}}, {"distance_Å": 0.9, "all_electrons_eV": 93.08, "VASP_eV": {"Mg and Zn at 400 eV": 40.64, "Mg_pv and Zn at 500 eV": 107.1, "Mg_sv_GW and Zn_sv_GW at 900 eV": 101.8}, "error_in_%": {"Mg and Zn at 400 eV": -56.3, "Mg_pv and Zn at 500 eV": 15.1, "Mg_sv_GW and Zn_sv_GW at 900 eV": 9.4}}, {"distance_Å": 1.0, "all_electrons_eV": 58.2, "VASP_eV": {"Mg and Zn at 400 eV": 29.61, "Mg_pv and Zn at 500 eV": 64.78, "Mg_sv_GW and Zn_sv_GW at 900 eV": 60.48}, "error_in_%": {"Mg and Zn at 400 eV": -49.1, "Mg_pv and Zn at 500 eV": 11.3, "Mg_sv_GW and Zn_sv_GW at 900 eV": 3.9}}, {"distance_Å": 1.1, "all_electrons_eV": 37.87, "VASP_eV": {"Mg and Zn at 400 eV": 22.85, "Mg_pv and Zn at 500 eV": 40.29, "Mg_sv_GW and Zn_sv_GW at 900 eV": 38.51}, "error_in_%": {"Mg and Zn at 400 eV": -39.7, "Mg_pv and Zn at 500 eV": 6.4, "Mg_sv_GW and Zn_sv_GW at 900 eV": 1.7}}, {"distance_Å": 1.2, "all_electrons_eV": 25.65, "VASP_eV": {"Mg and Zn at 400 eV": 18.29, "Mg_pv and Zn at 500 eV": 26.38, "Mg_sv_GW and Zn_sv_GW at 900 eV": 25.91}, "error_in_%": {"Mg and Zn at 400 eV": -28.7, "Mg_pv and Zn at 500 eV": 2.9, "Mg_sv_GW and Zn_sv_GW at 900 eV": 1.0}}, {"distance_Å": 1.3, "all_electrons_eV": 17.96, "VASP_eV": {"Mg and Zn at 400 eV": 14.72, "Mg_pv and Zn at 500 eV": 18.3, "Mg_sv_GW and Zn_sv_GW at 900 eV": 18.14}, "error_in_%": {"Mg and Zn at 400 eV": -18.0, "Mg_pv and Zn at 500 eV": 1.9, "Mg_sv_GW and Zn_sv_GW at 900 eV": 1.0}}, {"distance_Å": 1.4, "all_electrons_eV": 12.89, "VASP_eV": {"Mg and Zn at 400 eV": 11.66, "Mg_pv and Zn at 500 eV": 13.2, "Mg_sv_GW and Zn_sv_GW at 900 eV": 13.02}, "error_in_%": {"Mg and Zn at 400 eV": -9.6, "Mg_pv and Zn at 500 eV": 2.4, "Mg_sv_GW and Zn_sv_GW at 900 eV": 1.0}}, {"distance_Å": 1.5, "all_electrons_eV": 9.391, "VASP_eV": {"Mg and Zn at 400 eV": 9.019, "Mg_pv and Zn at 500 eV": 9.67, "Mg_sv_GW and Zn_sv_GW at 900 eV": 9.474}, "error_in_%": {"Mg and Zn at 400 eV": -4.0, "Mg_pv and Zn at 500 eV": 3.0, "Mg_sv_GW and Zn_sv_GW at 900 eV": 0.9}}, {"distance_Å": 1.6, "all_electrons_eV": 6.888, "VASP_eV": {"Mg and Zn at 400 eV": 6.821, "Mg_pv and Zn at 500 eV": 7.087, "Mg_sv_GW and Zn_sv_GW at 900 eV": 6.93}, "error_in_%": {"Mg and Zn at 400 eV": -1.0, "Mg_pv and Zn at 500 eV": 2.9, "Mg_sv_GW and Zn_sv_GW at 900 eV": 0.6}}, {"distance_Å": 1.8, "all_electrons_eV": 3.697, "VASP_eV": {"Mg and Zn at 400 eV": 3.72, "Mg_pv and Zn at 500 eV": 3.773, "Mg_sv_GW and Zn_sv_GW at 900 eV": 3.708}, "error_in_%": {"Mg and Zn at 400 eV": 0.6, "Mg_pv and Zn at 500 eV": 2.1, "Mg_sv_GW and Zn_sv_GW at 900 eV": 0.3}}, {"distance_Å": 2.0, "all_electrons_eV": 1.92, "VASP_eV": {"Mg and Zn at 400 eV": 1.93, "Mg_pv and Zn at 500 eV": 1.951, "Mg_sv_GW and Zn_sv_GW at 900 eV": 1.926}}]}, "run_times": ["a free atom's levels in PySCF, in r²SCAN and then Hartree–Fock, to choose its frozen core, 2 runs (1 atoms): 2 to 3 s each on 16 vCPUs (AMD EPYC).", "all-electron runs of a free atom in PySCF: a search of its configurations in r²SCAN, and then LDA, PBE0, ωB97M-V, Hartree–Fock, MP2 and CCSD(T), 2 runs (1 atoms): 10 to 18 s each on 16 vCPUs (AMD EPYC).", "all-electron runs of the pair at each distance in PySCF: a search of its configurations in r²SCAN, and then LDA, PBE0, ωB97M-V, Hartree–Fock, MP2 and CCSD(T) (2 atoms): 2,675 s on 16 vCPUs (AMD EPYC).", "a search of the pair's configurations, in all-electron Hartree–Fock in PySCF (2 atoms): 245 s on 16 vCPUs (AMD EPYC).", "all-electron r²SCAN single points without spin in PySCF, of the pair and its atoms (2 atoms): 54 s on 16 vCPUs (AMD EPYC)."]}